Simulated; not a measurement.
{"formula": "Nb2PtAl", "space_group": "P4/mmm", "property": "relaxed structure and formation energy", "method": {"name": "r²SCAN", "program": "dft", "known_error": "On alloys and other crystals with few anions or none in our tests, it missed measured formation enthalpies by 0.05 eV per atom and volumes by 1.5% on average. Its competing phases and elements may have used any of our builds. Put on one zero, their energies agreed within 0.13 meV per atom in nine of ten, but about one magnetic run in fifty ended in another state."}, "notes": ["A learned potential took the relaxation's first steps, and DFT finished it. No distortion of lower symmetry was looked for, except any that an order of spins or orbitals brings, so the crystal may be unstable against one.", "The values with spin–orbit coupling rest on a further run, with no atom moved. All the others leave it out.", "The hull is built from a list of measured and predicted phases of these elements, in the same method. Most of those were relaxed by a learned potential and then loosely by DFT, which in a few left the potential's cell as it was.", "In our tests the cohesive energies of 22 transition metals missed by 0.4 eV per atom on average, and a compound carries its elements' errors in proportion.", "The states at the Fermi level are averaged over about 0.1 eV.", "The formation energy is relative to bcc Nb, fcc Pt and fcc Al.", "Our list of phases has no other structure of this formula, so none was compared."], "caution": "Some of these results are doubtful; see the notes after them.", "values": {"formation_energy_eV_per_atom": -0.578, "energy_above_hull_meV_per_atom": 80, "cohesive_energy_eV_per_atom": 6.11, "band_gap_eV": 0.0, "states_at_fermi_level_per_eV_per_atom": 0.67, "unenhanced_sommerfeld_coefficient_mJ_per_K2_per_mol_of_atoms": 1.58, "density_g_per_cm3": 10.38, "volume_Å3_per_atom": 16.31, "magnetic_order": "none", "formation_energy_with_spin_orbit_eV_per_atom": -0.579, "band_gap_with_spin_orbit_eV": 0.0, "states_at_fermi_level_with_spin_orbit_per_eV_per_atom": 0.66, "dimensions_of_bonding": 3, "is_polar": false, "nearest_neighbours_Å": {"Nb–Nb": 2.72, "Pt–Al": 2.72}, "neighbours": {"Nb": "4 Nb at 2.72 Å, 4 Pt at 2.93 Å and 4 Al at 2.93 Å [cuboctahedron]", "Pt": "4 Al at 2.72 Å and 8 Nb at 2.93 Å [cuboctahedron]", "Al": "4 Pt at 2.72 Å and 8 Nb at 2.93 Å [cuboctahedron]"}, "shortest_distances_of_other_pairs_Å": {"Pt–Pt": 3.84, "Al–Al": 3.84}, "lowest_mixture_of_other_formulas": [{"formula": "Nb2PtAl3", "space_group": "P6_3/mmc", "share_of_atoms": 0.42, "formation_energy_eV_per_atom": -0.77, "structure_is_from": "OQMD"}, {"formula": "Nb3Pt", "space_group": "Pm-3n", "share_of_atoms": 0.4, "formation_energy_eV_per_atom": -0.457, "structure_is_from": "the Materials Project"}, {"formula": "Nb3Pt4Al2", "space_group": "C2/m", "share_of_atoms": 0.18, "formation_energy_eV_per_atom": -0.845, "structure_is_by_analogy": true}], "energy_above_that_mixture_meV_per_atom": 80}, "structure": {"cell": {"a": 3.841, "c": 4.422}, "sites": [["Nb", "2e", 0, 0.5, 0.5], ["Pt", "1a", 0, 0, 0], ["Al", "1c", 0.5, 0.5, 0]], "relaxed_in": "r²SCAN", "before_relaxation": {"source": "a calculated one from the Alexandria database", "space_group": "P4/mmm", "cell": {"a": 3.861, "c": 4.45}, "sites": [["Nb", "2e", 0, 0.5, 0.5], ["Pt", "1a", 0, 0, 0], ["Al", "1c", 0.5, 0.5, 0]]}}, "notes_on_the_results": {"notes": ["In a separate calculation of its elastic constants at 0 K, a strain lowered the structure's energy, so it came out mechanically unstable. These values are for it undistorted.", "No lower state came from starting with parallel or opposed spins."]}, "run_times": {"relaxation_and_ground_state": ["The learned potential PET-MAD, first guess at the structure, which DFT may not use (4 atoms): 14 s on 4 vCPUs (AMD EPYC).", "r²SCAN single point, 12 runs: from 3 s (4 atoms, 490 k-points, spin-polarised, light settings) to 14 s (8 atoms, 250 k-points, spin-polarised, light settings) on 4 vCPUs (AMD EPYC), summing to 99 s.", "r²SCAN relaxation (4 atoms, 588 k-points, 6 steps): 11 s on 4 vCPUs (AMD EPYC).", "r²SCAN relaxation (4 atoms, 3,168 k-points, 5 steps): 12 s on 16 vCPUs (AMD EPYC).", "r²SCAN single point with band energies (4 atoms, 686 k-points, bands at 292 k-points): 11 s on 4 vCPUs (AMD EPYC).", "r²SCAN single point with density of states (4 atoms, 2,048 k-points): 13 s on 4 vCPUs (AMD EPYC).", "r²SCAN+SOC single point with density of states (4 atoms, 2,048 k-points): 11 s on 16 vCPUs (AMD EPYC).", "Together these used 16 vCPU-minutes."]}}